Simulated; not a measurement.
{"formula": "CaSnO3", "space_group": "Pnma", "property": "point defect", "of": {"defect": "interstitial Sn"}, "method": {"name": "DD-RSH-CAM supercell at one k-point, with the atoms held where r²SCAN left them after a search in PBEsol, and corrected for its size", "program": "VASP 6.6.1, with our DFT code for the band gap and the permittivities, and pydefect 0.10.1 for the correction", "known_error": "This sort of defect wasn't checked systematically, but donors' levels deeper than 0.1 eV were 0.4 eV from measured ones on average, and anion vacancies' 0.2 eV."}, "notes": ["Charges from +4 to 0 were calculated, in a supercell of 80 atoms whose images lie 11.0 Å apart. There, at one mean-value k-point, away from Γ, VASP relaxed 19 defect structures with PBEsol, and then, with r²SCAN, the best at each charge that the defect held. A relaxation stops, often at its first step in the second functional, once it is predicted to gain under 4 meV more in the first or 8 meV in the second, and that gain is counted. One that runs out of steps may have up to 50 meV left. The size correction (after Kumagai and Oba) uses a static permittivity of 14 to 21 by axis.", "Only its likeliest places were calculated, so a lower one may have been missed. Only the nearest neighbours are listed, so longer bonds may be left out.", "In our tests on nine oxides of Zn, Cd or main-group metals, DD-RSH-CAM's gap was always wider than the measured one, by 0.7 eV on average. So this gap may be too wide, and levels may lie nearer one edge or both than is given.", "The remaining notes are on the crystal's structure and ground state.", "The gap in r²SCAN is typically 20 to 30% too narrow, by our tests."], "caution": "Some of these results are doubtful; see the notes after them.", "values": {"host_band_gap_eV": 5.49, "stable_charges": null, "transition_levels": [{"charges": "+4/+2", "above_valence_band_eV": 3.28, "below_conduction_band_eV": 2.21}, {"charges": "+2/0", "above_valence_band_eV": null, "below_conduction_band_eV": null}]}, "structure": {"cell": {"a": 5.684, "b": 7.894, "c": 5.513}, "sites": [["Ca", "4c", 0.0533, 0.25, 0.4859], ["Sn", "4a", 0, 0, 0], ["O", "4c", 0.4614, 0.25, 0.6036], ["O", "8d", 0.2013, 0.5543, 0.6979]], "relaxed_in": "r²SCAN", "starting_structure": "a measured one from the Crystallography Open Database"}, "ground_state": {"method": "r²SCAN", "program": "our DFT code", "energy_above_hull_meV_per_atom": 0, "magnetic_order": "none"}, "notes_on_the_results": {"notes": ["VASP then ran DD-RSH-CAM on five of the defect's structures and on the perfect cell, with the atoms held. Those are the states that were stable in r²SCAN or might become so, and the hybrid hasn't tested any other charge. The valence-band top is the perfect cell's highest level, moved by r²SCAN's step from its k-point to the true top, and the gap of 5.5 eV is DD-RSH-CAM's by our DFT code. These values leave out spin–orbit coupling, which hardly changes the ground state's gap. DD-RSH-CAM's share of exact exchange falls from 100% at short range to 25% at long range, which is the inverse of the crystal's electronic permittivity, and is half way between at 0.3 Å.", "A carrier that is widely spread in r²SCAN isn't shown to be localised in the hybrid. In so small a cell its exchange with itself and the size correction then make its level too deep, so that isn't settled.", "As the Fermi level rises through the gap, the defect's charge seems to go from +4 to +2, then 0. (+4/+2) lies 3.28 eV above the valence-band top and 2.21 eV below the conduction-band bottom. It takes more than one electron at once (negative U), and there the charge +3 lies 0.41 eV higher. (+2/0) isn't settled, and came out 5.29 eV above the valence-band top and 0.20 eV below the conduction-band bottom. It takes more than one electron at once (negative U), and there the charge +1 lies 0.11 eV higher by a hydrogen-like estimate. No negative state was found to be stable in the gap.", "Counting from the valence-band top, the study from r²SCAN's energies, in HSE06's gap of 4.2 eV, has (+4/+2) at 2.33 eV; (+2/+1) shallow, about 0.089 eV from the conduction-band bottom by a hydrogen-like model; (+1/0) shallow, about 0.022 eV from the conduction-band bottom by a hydrogen-like model. That puts (+4/+2) 1.85 eV below HSE06's conduction-band bottom.", "At a charge of +2, it has 3 O at 2.09 to 2.13 Å and 1 Ca at 2.53 Å, and one Ca atom has moved 1.6 Å away from it. At a charge of 0, it has 3 O at 2.10 to 2.22 Å, and 2 O atoms have moved 0.9 to 1.0 Å away from it. At a charge of +4, it has 6 O at 1.96 to 2.21 Å, and one Ca atom has moved 0.8 Å away from it.", "In DD-RSH-CAM some of the charge is in a band at a charge of +1, so that state is left out.", "At a charge of +2, DD-RSH-CAM leaves a force of 1.1 eV/Å, net of any in the perfect cell, on an atom, so that state might gain up to some tenths of an eV by relaxing.", "No run was made at a negative charge, since the search stops where PBEsol shows no level of the defect's own for more electrons, so such a state isn't ruled out."]}, "run_times": {"this_property": ["Our DFT code, r²SCAN DFPT permittivity and Born charges with their ground state (20 atoms, 36 k-points, further k-points of its own for the field's response): 19 s on 16 vCPUs (AMD EPYC).", "Our DFT code, RPA@r²SCAN dielectric matrix at one q-point with its ground state (20 atoms, 2 k-points, 1,032 empty bands, 150 eV screening cutoff): 15 s on 16 vCPUs (AMD EPYC).", "Our DFT code, DD-RSH-CAM single point (20 atoms, 24 k-points): 42 s on 16 vCPUs (AMD EPYC).", "Our DFT code, DD-RSH-CAM's screened stand-in single point with band energies (20 atoms, 24 k-points, bands at 3 k-points): 63 s on 16 vCPUs (AMD EPYC).", "Our DFT code, r²SCAN single point (20 atoms, 36 k-points): 11 s on 4 vCPUs (AMD EPYC).", "Our DFT code, HSE06 single point with band energies (20 atoms, 24 k-points, bands at 3 k-points): 56 s on 16 vCPUs (AMD EPYC).", "Our DFT code, r²SCAN single point with band energies (20 atoms, 90 k-points, bands at 4 k-points): 15 s on 4 vCPUs (AMD EPYC).", "Our DFT code, r²SCAN DFPT Γ-point phonons, permittivity and Born charges with their ground state (20 atoms, 36 k-points, further k-points of its own for the field's response): 36 s on 16 vCPUs (AMD EPYC).", "pydefect, finite-size charge corrections, 21 runs: 2 to 3 s each on 4 vCPUs (AMD EPYC), summing to 46 s.", "Its runs, timed or not, include those on the perfect crystal, and the semilocal search for the defect's structures."]}}